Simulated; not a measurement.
{"formula": "Ag2AsSe5", "space_group": "P1", "property": "relaxed structure and formation energy", "method": {"name": "r²SCAN+rVV10", "program": "dft"}, "notes": ["A learned potential took the relaxation's first steps, and DFT finished it. No distortion of lower symmetry was looked for, except any that an order of spins or orbitals brings, so the crystal may be unstable against one.", "The hull is built from a list of measured and predicted phases of these elements, in the same method. Most of those were relaxed by a learned potential and then loosely by DFT, which in a few left the potential's cell as it was.", "In our tests the cohesive energies of 22 transition metals missed by 0.4 eV per atom on average, and a compound carries its elements' errors in proportion.", "The states at the Fermi level are averaged over about 0.1 eV.", "A label such as Ag1 counts that element's sites, in the structure's order.", "The formation energy is relative to fcc Ag, grey As and trigonal Se.", "Our list of phases has no other structure of this formula, so none was compared."], "values": {"formation_energy_eV_per_atom": 0.041, "energy_above_hull_meV_per_atom": 148, "cohesive_energy_eV_per_atom": 2.82, "band_gap_eV": 0.0, "states_at_fermi_level_per_eV_per_atom": 0.45, "unenhanced_sommerfeld_coefficient_mJ_per_K2_per_mol_of_atoms": 1.06, "density_g_per_cm3": 5.2, "volume_Å3_per_atom": 27.35, "magnetic_order": "none", "dimensions_of_bonding": 3, "is_polar": true, "nearest_neighbours_Å": {"Se–Se": 2.32, "As–Se": 2.35, "Ag–Se": 2.55}, "neighbours": {"Ag1": "4 Se at 2.55 to 2.76 Å [AgSe₄, with angles of 94 to 146°]", "Ag2": "5 Se at 2.60 to 2.86 Å and 1 As at 2.98 Å", "As": "3 Se (1 at 2.35 and 2 at 2.48 Å) and 1 Ag at 2.98 Å", "Se1 and Se2": "1 Se at 2.32 to 2.35 Å and 2 Ag at 2.55 to 2.71 Å", "Se3": "1 Se at 2.35 Å, 1 As at 2.48 Å and 2 Ag at 2.76 and 2.86 Å", "Se4": "1 Se at 2.32 Å, 1 As at 2.48 Å and 1 Ag at 2.67 Å", "Se5": "1 As at 2.35 Å and 2 Ag at 2.72 and 2.74 Å"}, "lowest_mixture_of_other_formulas": [{"formula": "AgSe2", "space_group": "Pa-3", "share_of_atoms": 0.625, "formation_energy_eV_per_atom": -0.088, "structure_is_by_analogy": true}, {"formula": "As2Se3", "space_group": "P2_1/c", "share_of_atoms": 0.208, "formation_energy_eV_per_atom": -0.137, "structure_is_from": "the Materials Project"}, {"formula": "AgAsSe2", "space_group": "R-3", "share_of_atoms": 0.167, "formation_energy_eV_per_atom": -0.141, "structure_is_by_analogy": true}], "energy_above_that_mixture_meV_per_atom": 148}, "structure": {"cell": {"a": 5.564, "b": 6.197, "c": 7.408, "alpha": 64.46, "beta": 71.89, "gamma": 79.84}, "sites": [["Ag", "1a", 0, 0, 0], ["Ag", "1a", 0.4497, 0.4781, 0.3789], ["As", "1a", 0.5155, 0.5691, 0.9369], ["Se", "1a", 0.0416, 0.2472, 0.6142], ["Se", "1a", 0.1848, 0.9043, 0.3044], ["Se", "1a", 0.5283, 0.1459, 0.1895], ["Se", "1a", 0.7124, 0.5371, 0.5994], ["Se", "1a", 0.868, 0.574, 0.0458]], "relaxed_in": "r²SCAN+rVV10", "before_relaxation": {"source": "a calculated one from the Alexandria database", "space_group": "P1", "cell": {"a": 5.638, "b": 6.478, "c": 7.527, "alpha": 66.51, "beta": 72.75, "gamma": 84.06}, "sites": [["Ag", "1a", 0, 0, 0], ["Ag", "1a", 0.4653, 0.4878, 0.3794], ["As", "1a", 0.5336, 0.532, 0.9452], ["Se", "1a", 0.0626, 0.2453, 0.6202], ["Se", "1a", 0.213, 0.886, 0.2889], ["Se", "1a", 0.5501, 0.1404, 0.1896], ["Se", "1a", 0.7472, 0.5129, 0.6064], ["Se", "1a", 0.8716, 0.5761, 0.0568]]}}, "notes_on_the_results": {"notes": ["Through its 4 Se, Ag1 shares corners with 4 Ag (Ag–Se–Ag 102 to 124°) and 2 As. Through its 5 Se, Ag2 shares an edge with 1 As, and corners with 4 Ag (Ag–Se–Ag 102 to 124°) and 1 As. Through its 3 Se, As shares an edge with 1 Ag, and corners with 3 Ag.", "No lower state came from starting with parallel spins."], "on_the_method": {"known_error": "On compounds with a large volume per atom in our tests, it missed measured formation enthalpies by 0.06 eV per atom and volumes by 1.7% on average. Its competing phases and elements may have used any of our builds. Put on one zero, their energies agreed within 0.13 meV per atom in nine of ten, but about one magnetic run in fifty ended in another state."}}, "run_times": {"relaxation_and_ground_state": ["The learned potential PET-MAD, first guess at the structure, which DFT may not use (8 atoms): 14 s on 4 vCPUs (Intel Xeon).", "r²SCAN+rVV10 single point (8 atoms, 45 k-points, spin-polarised): 22 s on 4 vCPUs (AMD EPYC).", "r²SCAN+rVV10 single point, 4 runs (8 atoms): from 9 s (175 k-points, light settings) to 24 s (432 k-points) on 16 vCPUs (AMD EPYC), summing to 67 s.", "r²SCAN+rVV10 relaxation, 2 runs (8 atoms): 19 s (200 k-points, 2 steps) and 52 s (180 k-points, 10 steps) on 16 vCPUs (AMD EPYC).", "r²SCAN+rVV10 single point with band energies (8 atoms, 245 k-points, bands at 562 k-points): 29 s on 16 vCPUs (AMD EPYC).", "Together these used 47 vCPU-minutes."]}}